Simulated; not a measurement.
{"formula": "NbRh3", "space_group": "Pm-3m", "property": "surface energy and work function", "of": {"face": "(1 1 1)", "termination": "NbRh3, with NbRh3 at 2.23 Å beneath it as cut"}, "method": {"name": "r²SCAN on a slab", "program": "dft", "known_error": "In our r²SCAN tests, work functions were 0.2 eV too low on average and up to 0.7 (37 faces of 16 crystals), and five elements' mean surface energies within 21% of measurement; compounds' are untested."}, "notes": ["The surface stress is rough: in our test on one face of a metal, it went from 0.8 to 1.9 N/m with the mesh and the thickness.", "The cut breaks 23.2 Nb–Rh (2.73 Å) and 23.2 Rh–Rh (2.73 Å) bonds per nm², for the two new faces together.", "The slab is bare and stoichiometric. A learned potential (PET-OMat) chose its cut and starting positions, from which r²SCAN relaxed it. A reconstruction may have been missed, and no other thickness was tried.", "The remaining notes are on the crystal's structure and ground state.", "A real form can lie above another if it is made at high pressure or temperature. DFT can also misrank two forms, as r²SCAN puts rutile above anatase, and hcp Co above bcc."], "caution": "The crystal's structure or ground state is in some doubt; see the notes after the results.", "values": {"surface_energy_J_per_m2": 2.53, "work_function_eV": 4.95, "tensile_surface_stress_averaged_over_directions_N_per_m": 1.8, "outer_atoms_move_out_from_slab_middle_A": {"Nb": -0.14, "Rh": -0.04}}, "structure": {"cell": {"a": 3.866}, "sites": [["Nb", "1a", 0, 0, 0], ["Rh", "3c", 0, 0.5, 0.5]], "relaxed_in": "r²SCAN", "starting_structure": "a measured one from the Crystallography Open Database", "slab": {"atoms": 28, "thickness_A": 15.6, "surface_cell": {"a": 5.47, "b": 5.47, "gamma": 60.0}}}, "ground_state": {"method": "r²SCAN", "program": "dft", "energy_above_hull_meV_per_atom": 7, "magnetic_order": "none"}, "notes_on_the_results": {"notes": ["The remaining notes are on the crystal's structure and ground state.", "The crystal lies 7 meV per atom above another structure of this formula, one from the Materials Project in space group P6_3/mmc."]}, "run_times": {"this_property": ["The learned potential PET-OMat, screening and relaxations of candidate slabs, 3 runs (at most 112 atoms): from 25 s (1 face) to 48 s (8 faces) on 16 vCPUs (Intel Xeon), summing to 99 s.", "r²SCAN relaxation in a fixed cell, 4 runs (cell with vacuum, 4 steps): from 33 s (28 atoms, 49 k-points) to 3.4 min (48 atoms, 35 k-points) on 16 vCPUs (AMD EPYC), summing to 6.5 min.", "r²SCAN single point, 3 runs (cell with vacuum): from 15 s (28 atoms, 100 k-points) to 1.9 min (48 atoms, 70 k-points) on 16 vCPUs (AMD EPYC), summing to 3.0 min.", "r²SCAN single point, 5 runs: from 23 s (4 atoms, 3,000 k-points) to 2.2 min (16 atoms, 196 k-points, cell with vacuum) on 4 vCPUs, summing to 5.8 min.", "Together these used 3.4 vCPU-hours.", "These runs were for 4 cuts of its faces together."]}}